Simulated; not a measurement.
{"material": "monolayer MoS₂ on Ta(111)", "family": "contacts to monolayer semiconductors", "design": {"channel": "MoS2", "contact": "Ta", "face": "(111)"}, "system": "monolayer MoS₂ on Ta(111)", "channel": "MoS₂", "contact": "Ta", "contact_structure": "bcc", "contact_face": "(111)", "method": "One unstrained sheet on a slab of the contact, relaxed in r²SCAN+rVV10 by our DFT code, with 0.1 eV of Gaussian smearing, from a structure that the learned potential PET-MAD had chosen and relaxed. The free sheet's HSE06 band edges, with spin–orbit shifts from r²SCAN in VASP, are placed by the electrostatic potential at the sheet's innermost atoms. The values are the cells' weighted mean.", "check_against_measurements": {"summary": "Against published spectra of 18 monolayers on clean conductors (such as those of Bruix et al.), hole barriers were 0.20 eV off (root mean square, and 0.64 at worst), and the change from one channel to another 0.13 eV off, while three monolayer transistors' electron barriers (Xing et al. and Liu et al.) were 0.16 to 0.63 eV under the calculated ones. The change from one contact to another is much less sure: in those spectra it was 0.23 eV off, no better than predicting no change (0.20), and in devices, mostly of thicker flakes that were calculated as one sheet, it was 0.34 eV off against 0.42, a gain that rests on one laboratory's series, with only 5 of 14 large calculated changes measured at half their size or more. One more measured contact gave no result, as its relaxation didn't settle. A later comparison, with one spectrum each of MoSSe, WSSe, PtTe₂, phosphorene, arsenene and PbI₂ (such as that of Sakano et al.), was worse: their hole barriers were 0.38 eV off (0.73 for phosphorene), and a change of channel 0.41 eV, against 0.73 for predicting none. Beyond those, only the dichalcogenides of Mo and W, PtSe₂, InSe and GaSe were compared. The other properties, the metallic compounds and most of the other contacts weren't.", "properties": {"electron barrier": {"bar": "missed, with an error of 0.23 eV in a change of contact in spectra, against 0.20 for predicting no change, though it met the bar in devices and, over all the spectra, for a change of channel", "least_change_taken_as_resolved": "0.45 eV"}, "hole barrier": {"bar": "missed, with an error of 0.23 eV in a change of contact in spectra, against 0.20 for predicting no change, though it met the bar in devices and, over all the spectra, for a change of channel", "least_change_taken_as_resolved": "0.45 eV"}}, "failed": {"a barrier's change between two contacts, against spectra": "an error in a change of 0.23 eV, against a bar of 0.40 and 0.20 for predicting no change, though it beat that against devices"}}, "limits": "This is an ideal, clean and static contact to an undoped sheet, unlike a metal that is evaporated straight onto one. The free sheet's edges are moved rigidly, which leaves out the contact's screening of the gap and the mixing of their states. Barriers read from transistors can be far lower. Only pure Fe, Co and Ni have spin, and no charge density wave is looked for. The sheet can shift one thin slab's work function by up to about 0.3 eV.", "caution": "Some of these results are doubtful; see the notes after them.", "definitions": "The electron barrier is the sheet's conduction edge less the Fermi level, and the hole barrier the Fermi level less its valence edge. The spacing is between the two facing planes of atoms. The work of separation parts the two without letting either relax.", "free_sheet": {"structure": "2H", "lattice_A": [3.172, 3.172], "ionisation_energy_eV": 6.305, "electron_affinity_eV": 4.228}, "values": {"electron_barrier_eV": 0.61, "hole_barrier_eV": 1.468, "work_function_of_slab_underside_eV": 3.895, "vacuum_level_change_on_adding_sheet_eV": 0.846, "rigid_work_of_separation_J_per_m2": 2.142, "spacing_between_outer_planes_A": 1.889}, "cells": [{"contact_thickness": "8 planes", "contact_strains": [0.0209, 0.0209], "area_A2": 78.44, "weight": 0.5, "values": {"electron_barrier_eV": 0.594, "hole_barrier_eV": 1.484, "work_function_of_slab_underside_eV": 3.874, "vacuum_level_change_on_adding_sheet_eV": 0.848, "rigid_work_of_separation_J_per_m2": 2.214, "spacing_between_outer_planes_A": 1.865}, "largest_force_eV_per_A": 0.009, "structure_from_learned_potential": {"cell_A": [[9.517, 0.0, 0.0], [-4.758, 8.242, 0.0], [0.0, 0.0, 25.23]], "symbols": ["Mo", "S", "S", "Mo", "S", "S", "Mo", "S", "S", "Mo", "S", "S", "Mo", "S", "S", "Mo", "S", "S", "Mo", "S", "S", "Mo", "S", "S", "Mo", "S", "S", "Ta", "Ta", "Ta", "Ta", "Ta", "Ta", "Ta", "Ta", "Ta", "Ta", "Ta", "Ta", "Ta", "Ta", "Ta", "Ta", "Ta", "Ta", "Ta", "Ta", "Ta", "Ta", "Ta", "Ta", "Ta", "Ta", "Ta", "Ta", "Ta", "Ta", "Ta", "Ta"], "positions_A": [[7.213, 0.449, 16.661], [7.234, 2.245, 18.22], [7.234, 2.26, 15.056], [5.652, 3.124, 16.616], [5.691, 4.939, 18.23], [5.684, 4.945, 15.077], [4.136, 5.844, 16.686], [4.133, 7.761, 18.141], [3.955, 7.641, 15.132], [10.443, 0.424, 16.464], [10.46, 2.186, 18.05], [10.297, 2.286, 14.683], [8.822, 3.131, 16.61], [8.797, 4.949, 18.221], [8.784, 4.944, 15.058], [7.243, 5.879, 16.618], [7.25, 7.787, 18.027], [7.221, 7.611, 14.698], [13.586, 0.381, 16.443], [13.523, 2.164, 18.027], [13.661, 2.285, 14.696], [11.977, 3.076, 16.464], [11.989, 4.877, 18.138], [12.004, 5.09, 15.142], [10.338, 5.866, 16.662], [10.333, 7.753, 18.136], [10.572, 7.617, 15.008], [4.549, 0.117, 13.145], [2.388, 3.97, 13.076], [0.142, 0.068, 13.084], [-2.368, 4.11, 13.121], [2.358, 6.88, 12.398], [4.743, 2.741, 12.295], [-2.383, 6.882, 12.296], [0.033, 2.727, 12.297], [4.758, 5.495, 11.433], [7.138, 1.374, 11.433], [0.0, 5.495, 11.433], [2.379, 1.374, 11.433], [-2.379, 4.121, 10.432], [0.0, 0.0, 10.432], [2.379, 4.121, 10.432], [4.758, 0.0, 10.432], [0.0, 2.747, 9.559], [-2.379, 6.868, 9.559], [4.758, 2.747, 9.559], [2.379, 6.868, 9.559], [2.379, 1.374, 8.444], [0.0, 5.495, 8.444], [7.138, 1.374, 8.444], [4.758, 5.495, 8.444], [0.0, 8.242, 7.729], [2.379, 4.121, 7.729], [4.758, 8.242, 7.729], [7.138, 4.121, 7.729], [2.379, 6.868, 7.0], [4.758, 2.747, 7.0], [-2.379, 6.868, 7.0], [0.0, 2.747, 7.0]]}, "structure_after_dft": {"cell_A": [[9.517, 0.0, 0.0], [-4.758, 8.242, 0.0], [0.0, 0.0, 25.23]], "symbols": ["Mo", "S", "S", "Mo", "S", "S", "Mo", "S", "S", "Mo", "S", "S", "Mo", "S", "S", "Mo", "S", "S", "Mo", "S", "S", "Mo", "S", "S", "Mo", "S", "S", "Ta", "Ta", "Ta", "Ta", "Ta", "Ta", "Ta", "Ta", "Ta", "Ta", "Ta", "Ta", "Ta", "Ta", "Ta", "Ta", "Ta", "Ta", "Ta", "Ta", "Ta", "Ta", "Ta", "Ta", "Ta", "Ta", "Ta", "Ta", "Ta", "Ta", "Ta", "Ta"], "positions_A": [[7.142, 0.501, 16.666], [7.143, 2.322, 18.188], [7.143, 2.323, 15.033], [5.556, 3.2, 16.593], [5.589, 5.014, 18.189], [5.589, 5.015, 15.034], [4.011, 5.926, 16.667], [4.032, 7.816, 18.146], [3.844, 7.707, 15.089], [10.314, 0.453, 16.462], [10.368, 2.255, 18.013], [10.206, 2.349, 14.7], [8.731, 3.2, 16.592], [8.698, 5.014, 18.188], [8.697, 5.015, 15.033], [7.143, 5.95, 16.593], [7.144, 7.842, 18.013], [7.142, 7.655, 14.702], [13.49, 0.452, 16.462], [13.434, 2.254, 18.013], [13.596, 2.35, 14.702], [11.901, 3.203, 16.462], [11.901, 4.962, 18.146], [11.902, 5.18, 15.089], [10.275, 5.926, 16.666], [10.254, 7.816, 18.146], [10.444, 7.706, 15.085], [4.634, 0.071, 13.085], [2.381, 3.978, 13.082], [0.124, 0.07, 13.082], [-2.378, 4.12, 13.054], [2.379, 6.868, 12.317], [4.73, 2.73, 12.306], [-2.379, 6.901, 12.306], [0.03, 2.73, 12.306], [4.758, 5.495, 11.408], [7.138, 1.374, 11.408], [0.0, 5.495, 11.408], [2.379, 1.374, 11.408], [-2.379, 4.121, 10.428], [0.0, 0.0, 10.428], [2.379, 4.121, 10.428], [4.758, 0.0, 10.428], [0.0, 2.747, 9.575], [-2.379, 6.868, 9.575], [4.758, 2.747, 9.575], [2.379, 6.868, 9.575], [2.379, 1.374, 8.497], [0.0, 5.495, 8.497], [7.138, 1.374, 8.497], [4.758, 5.495, 8.497], [0.0, 8.242, 7.732], [2.379, 4.121, 7.732], [4.758, 8.242, 7.732], [7.138, 4.121, 7.732], [2.379, 6.868, 7.03], [4.758, 2.747, 7.03], [-2.379, 6.868, 7.03], [0.0, 2.747, 7.03]]}}, {"contact_thickness": "9 planes", "contact_strains": [0.0209, 0.0209], "area_A2": 78.44, "weight": 0.5, "values": {"electron_barrier_eV": 0.626, "hole_barrier_eV": 1.451, "work_function_of_slab_underside_eV": 3.916, "vacuum_level_change_on_adding_sheet_eV": 0.845, "rigid_work_of_separation_J_per_m2": 2.069, "spacing_between_outer_planes_A": 1.912}, "largest_force_eV_per_A": 0.028, "structure_from_learned_potential": {"cell_A": [[9.517, 0.0, 0.0], [-4.758, 8.242, 0.0], [0.0, 0.0, 26.157]], "symbols": ["Mo", "S", "S", "Mo", "S", "S", "Mo", "S", "S", "Mo", "S", "S", "Mo", "S", "S", "Mo", "S", "S", "Mo", "S", "S", "Mo", "S", "S", "Mo", "S", "S", "Ta", "Ta", "Ta", "Ta", "Ta", "Ta", "Ta", "Ta", "Ta", "Ta", "Ta", "Ta", "Ta", "Ta", "Ta", "Ta", "Ta", "Ta", "Ta", "Ta", "Ta", "Ta", "Ta", "Ta", "Ta", "Ta", "Ta", "Ta", "Ta", "Ta", "Ta", "Ta", "Ta", "Ta", "Ta", "Ta"], "positions_A": [[3.99, 3.18, 17.538], [3.961, 4.992, 19.154], [3.966, 4.995, 15.989], [2.411, 5.925, 17.542], [2.412, 7.83, 18.956], [2.402, 7.652, 15.609], [0.852, 8.697, 17.384], [0.879, 10.471, 18.962], [0.72, 10.568, 15.603], [7.16, 3.139, 17.383], [7.164, 4.919, 19.073], [7.17, 5.156, 16.055], [5.514, 5.898, 17.606], [5.502, 7.802, 19.074], [5.723, 7.676, 16.01], [3.978, 8.681, 17.379], [3.935, 10.464, 18.955], [4.085, 10.569, 15.606], [10.342, 3.176, 17.541], [10.377, 4.987, 19.157], [10.368, 4.994, 15.997], [8.819, 5.891, 17.613], [8.828, 7.805, 19.075], [8.627, 7.683, 16.048], [7.16, 8.744, 17.605], [7.166, 10.543, 19.154], [7.166, 10.539, 15.987], [4.926, 0.092, 14.045], [2.381, 4.119, 14.075], [-0.197, 0.114, 14.067], [-2.376, 3.931, 14.041], [2.378, 6.886, 13.211], [4.782, 2.734, 13.209], [-2.384, 6.872, 13.297], [-0.015, 2.74, 13.208], [4.758, 5.495, 12.364], [7.138, 1.374, 12.364], [0.0, 5.495, 12.364], [2.379, 1.374, 12.364], [-2.379, 4.121, 11.376], [0.0, 0.0, 11.376], [2.379, 4.121, 11.376], [4.758, 0.0, 11.376], [0.0, 2.747, 10.448], [-2.379, 6.868, 10.448], [4.758, 2.747, 10.448], [2.379, 6.868, 10.448], [2.379, 1.374, 9.561], [0.0, 5.495, 9.561], [7.138, 1.374, 9.561], [4.758, 5.495, 9.561], [0.0, 8.242, 8.457], [2.379, 4.121, 8.457], [4.758, 8.242, 8.457], [7.138, 4.121, 8.457], [2.379, 6.868, 7.743], [4.758, 2.747, 7.743], [-2.379, 6.868, 7.743], [0.0, 2.747, 7.743], [4.758, 5.495, 7.0], [7.138, 1.374, 7.0], [0.0, 5.495, 7.0], [2.379, 1.374, 7.0]]}, "structure_after_dft": {"cell_A": [[9.517, 0.0, 0.0], [-4.758, 8.242, 0.0], [0.0, 0.0, 26.157]], "symbols": ["Mo", "S", "S", "Mo", "S", "S", "Mo", "S", "S", "Mo", "S", "S", "Mo", "S", "S", "Mo", "S", "S", "Mo", "S", "S", "Mo", "S", "S", "Mo", "S", "S", "Ta", "Ta", "Ta", "Ta", "Ta", "Ta", "Ta", "Ta", "Ta", "Ta", "Ta", "Ta", "Ta", "Ta", "Ta", "Ta", "Ta", "Ta", "Ta", "Ta", "Ta", "Ta", "Ta", "Ta", "Ta", "Ta", "Ta", "Ta", "Ta", "Ta", "Ta", "Ta", "Ta", "Ta", "Ta", "Ta"], "positions_A": [[3.973, 3.197, 17.513], [3.944, 5.008, 19.112], [3.942, 5.008, 15.953], [2.39, 5.942, 17.514], [2.39, 7.828, 18.949], [2.387, 7.653, 15.636], [0.809, 8.694, 17.398], [0.848, 10.496, 18.949], [0.696, 10.584, 15.633], [7.147, 3.19, 17.398], [7.148, 4.959, 19.072], [7.148, 5.153, 16.023], [5.521, 5.918, 17.588], [5.503, 7.808, 19.07], [5.668, 7.712, 16.025], [3.968, 8.694, 17.396], [3.929, 10.495, 18.948], [4.08, 10.585, 15.635], [10.322, 3.196, 17.514], [10.352, 5.009, 19.111], [10.354, 5.008, 15.955], [8.773, 5.92, 17.588], [8.793, 7.808, 19.072], [8.626, 7.712, 16.024], [7.149, 8.738, 17.588], [7.148, 10.558, 19.112], [7.147, 10.56, 15.953], [4.843, 0.044, 13.963], [2.381, 4.119, 13.941], [-0.08, 0.045, 13.968], [-2.377, 4.023, 13.963], [2.381, 6.911, 13.22], [4.798, 2.723, 13.218], [-2.379, 6.868, 13.243], [-0.037, 2.723, 13.219], [4.758, 5.495, 12.372], [7.138, 1.374, 12.372], [0.0, 5.495, 12.372], [2.379, 1.374, 12.372], [-2.379, 4.121, 11.312], [0.0, 0.0, 11.312], [2.379, 4.121, 11.312], [4.758, 0.0, 11.312], [0.0, 2.747, 10.46], [-2.379, 6.868, 10.46], [4.758, 2.747, 10.46], [2.379, 6.868, 10.46], [2.379, 1.374, 9.582], [0.0, 5.495, 9.582], [7.138, 1.374, 9.582], [4.758, 5.495, 9.582], [0.0, 8.242, 8.503], [2.379, 4.121, 8.503], [4.758, 8.242, 8.503], [7.138, 4.121, 8.503], [2.379, 6.868, 7.769], [4.758, 2.747, 7.769], [-2.379, 6.868, 7.769], [0.0, 2.747, 7.769], [4.758, 5.495, 7.031], [7.138, 1.374, 7.031], [0.0, 5.495, 7.031], [2.379, 1.374, 7.031]]}}], "notes_on_the_results": {"notes": ["the sheet is bound by over 2 J/m², so mixed states probably fill its gap, and the barriers only say where the free sheet's edges would lie"]}, "run_times": ["starting structure from the learned potential PET-MAD, 2 runs (59 to 63 atoms): 49 to 77 s each on 16 vCPUs (AMD EPYC).", "r²SCAN+rVV10 relaxation in our DFT code, 2 runs (59 to 63 atoms): 252 to 296 s each on 16 vCPUs (AMD EPYC).", "r²SCAN+rVV10 single point in our DFT code, 2 runs (59 to 63 atoms): 114 to 137 s each on 16 vCPUs (AMD EPYC).", "r²SCAN+rVV10 single points on the whole and its two parts in our DFT code, 2 runs (59 to 63 atoms): 74 to 122 s each on 16 vCPUs (AMD EPYC, Intel Xeon)."]}